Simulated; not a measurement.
{"formula": "Ba6Au2NS", "space_group": "P2_1/c", "property": "Mössbauer parameters", "of": {"nucleus": "197Au"}, "method": {"name": "r²SCAN+rVV10", "program": "dft", "known_error": "Those of linear gold(I) were 11 to 38% too small, and those of square-planar gold(III) up to 1.9 mm/s off, most of all where the measured one is near zero."}, "notes": ["Spin–orbit coupling is left out, which can move the gradients at and beside Au. In our tests it moved some heavy elements' by next to nothing, and Bi's in Bi₂Se₃ by over half.", "Where the asymmetry is near 1, the signs and Vzz's axis say little.", "The line was fitted to shifts from −1.47 to +2.45 mm/s, so one outside that range may be further off."], "structure": {"cell": {"a": 7.645, "b": 8.23, "c": 13.32, "beta": 123.97}, "sites": [["Ba", "4e", 0.1248, 0.0387, 0.2335], ["Ba", "4e", 0.2289, 0.7073, 0.0602], ["Ba", "4e", 0.3493, 0.1766, 0.0529], ["Au", "4e", 0.2912, 0.0865, 0.753], ["N", "2a", 0, 0, 0], ["S", "2d", 0.5, 0, 0.5]], "relaxed_in": "r²SCAN+rVV10", "starting_structure": "a calculated one from the Alexandria database"}, "values": {"sites": {"Au": {"isomer_shift_mm_per_s": null, "quadrupole_splitting_mm_per_s": -1.91, "Vzz_1e21_V_per_m2": -15.7, "asymmetry": 0.97, "Vzz_axis": "at 78° to its shortest bond (to Ba)"}}}, "ground_state": {"method": "r²SCAN+rVV10", "program": "dft", "energy_above_hull_meV_per_atom": 70, "magnetic_order": "none", "kind_of_order_is_decided_in_this_method": false}, "notes_on_the_results": {"notes": ["The parameters are for atoms at rest. Velocities are for the γ ray of 77.3 keV. The splitting has the sign of eQVzz, for the ground level's tabulated quadrupole moment Q of +547 mb (Stone, IAEA, INDC(NDS)-0833, 2021).", "At Au the isomer shift comes out as +7.11 mm/s.", "By Löwdin's projections in the DFT code, Au's d orbitals hold 9.70 electrons, and dxy + dx²−y² − (dxz + dyz)/2 − dz² is 0.00, with z along the axis of Vzz. These counts move charge from anions to cations, so they compare only between sites with like neighbours, and to about 0.03 electron. A positive imbalance makes Vzz more positive, but uneven p orbitals, which aren't counted, often outweigh it.", "The isomer shift is against a source in Pt, from the density at the nucleus by a straight line that is fitted to the measured shifts of 12 sites. It misses those by nearly a fifth of their range, so the shift isn't given as a value."]}, "run_times": {"this_property": ["r²SCAN+rVV10 single point with electric field gradients (20 atoms, 294 k-points): 68 s on 16 vCPUs (Intel Xeon).", "r²SCAN+rVV10 single point with electric field gradients on a coarser k-mesh as a check (20 atoms, 140 k-points): 3.7 min on 4 vCPUs (Intel Xeon).", "r²SCAN+rVV10 single point (20 atoms, 140 k-points): 28 s on 16 vCPUs (AMD EPYC).", "Together these used 40 vCPU-minutes."]}}